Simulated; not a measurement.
{"series": "The ions of M(PF3)4, in the gas", "what_changes": "the central atom, M", "about": "These values are gathered from the members' own records, and the series may have further members that aren't given here. A pair of members is compared in the methods that have both. The methods disagree on it if two put it in opposite orders, each by more than any stated margin, and it's otherwise too close to tell if one is within that margin. Signs are counted likewise. A percentage is null where the mean size is within the margin. Agreement between methods doesn't show that they're right.", "quantities": [{"quantity": "the vertical ionisation energy, in eV", "methods_and_checks": ["Single points in PySCF, in a triple-zeta basis with diffuse functions (quadruple zeta for CCSD(T)), on ωB97X-D3(BJ) structures, with a shared spin–orbit shift and, unless the value is vertical, zero-point energy. A member may never have been made. The check that follows covers only the members that are marked as within it. On 24 measured vertical ionisation energies of transition metals' compounds (d⁰ and d¹⁰ halides and oxides, metallocenes and two carbonyls), ωB97M-V is off by a mean of 0.22 eV (2.3%), which passes the limit of 5% that was set beforehand, as do its trends."], "members": [{"member": "Mo(PF3)4", "ωB97M-V": 8.81, "PBE0-D3(BJ)": 8.89, "r²SCAN-D4": 8.81, "B2GP-PLYP-D3(BJ)": 9.16}, {"member": "W(PF3)4", "ωB97M-V": 8.67, "PBE0-D3(BJ)": 8.78, "r²SCAN-D4": 8.7, "B2GP-PLYP-D3(BJ)": 9.0}, {"member": "Ru(PF3)4", "ωB97M-V": 8.51, "PBE0-D3(BJ)": 8.46, "r²SCAN-D4": 8.36, "B2GP-PLYP-D3(BJ)": 8.83}, {"member": "Rh(PF3)4", "ωB97M-V": 8.13, "PBE0-D3(BJ)": 8.12, "r²SCAN-D4": 8.04, "B2GP-PLYP-D3(BJ)": 8.27}, {"member": "Ir(PF3)4", "ωB97M-V": 8.11, "PBE0-D3(BJ)": 8.11, "r²SCAN-D4": 8.04, "B2GP-PLYP-D3(BJ)": 8.18}, {"member": "Ni(PF3)4", "note": "The double hybrid lies 1.76 eV outside the other functionals' range for this value. Either side may be wrong, as where one determinant describes a species badly.", "ωB97M-V": 9.34, "PBE0-D3(BJ)": 9.29, "r²SCAN-D4": 9.45, "B2GP-PLYP-D3(BJ)": 11.21}, {"member": "Pt(PF3)4", "ωB97M-V": 9.73, "PBE0-D3(BJ)": 9.64, "r²SCAN-D4": 9.47, "B2GP-PLYP-D3(BJ)": 9.91}], "agreement": {"margin": 0.05, "all methods": {"on_each_member's_sign": {"agree": 7, "disagree": 0}, "on_each_pair's_order": {"agree": 19, "disagree": 1, "too_close_to_tell": 1}}, "PBE0-D3(BJ) against ωB97M-V": {"on_each_member's_sign": {"agree": 7, "disagree": 0}, "on_each_pair's_order": {"agree": 20, "disagree": 0, "too_close_to_tell": 1}, "mean_difference": -0.00143, "mean_absolute_difference_as_percent_of_the_mean_size": 0.6, "mean_absolute_difference_in_changes_between_members_as_percent_of_their_mean_size": 12.0}, "r²SCAN-D4 against ωB97M-V": {"on_each_member's_sign": {"agree": 7, "disagree": 0}, "on_each_pair's_order": {"agree": 19, "disagree": 0, "too_close_to_tell": 2}, "mean_difference": -0.0614, "mean_absolute_difference_as_percent_of_the_mean_size": 1.2, "mean_absolute_difference_in_changes_between_members_as_percent_of_their_mean_size": 20.6}, "B2GP-PLYP-D3(BJ) against ωB97M-V": {"on_each_member's_sign": {"agree": 7, "disagree": 0}, "on_each_pair's_order": {"agree": 19, "disagree": 1, "too_close_to_tell": 1}, "mean_difference": 0.466, "mean_absolute_difference_as_percent_of_the_mean_size": 5.3, "mean_absolute_difference_in_changes_between_members_as_percent_of_their_mean_size": 78.8}}}, {"quantity": "the adiabatic ionisation energy, in eV", "methods_and_checks": ["Single points in PySCF, in a triple-zeta basis with diffuse functions (quadruple zeta for CCSD(T)), on ωB97X-D3(BJ) structures, with a shared spin–orbit shift and, unless the value is vertical, zero-point energy. A member may never have been made. Each ion has the lowest form that any start reached. Other isomers weren't searched for, and may lie lower. The check that follows covers only the members that are marked as within it. On 23 measured adiabatic ionisation energies of transition metals' compounds (small oxides, carbonyls, Cp compounds and three monofluorides), ωB97M-V is off by a mean of 0.22 eV (2.9%), which passes the limit of 5% that was set beforehand, as do its trends."], "members": [{"member": "Mo(PF3)4", "ωB97M-V": 8.06, "PBE0-D3(BJ)": 8.19, "r²SCAN-D4": 8.2, "B2GP-PLYP-D3(BJ)": 8.45}, {"member": "W(PF3)4", "ωB97M-V": 8.07, "PBE0-D3(BJ)": 8.21, "r²SCAN-D4": 8.21, "B2GP-PLYP-D3(BJ)": 8.4}, {"member": "Ru(PF3)4", "ωB97M-V": 7.39, "PBE0-D3(BJ)": 7.43, "r²SCAN-D4": 7.5, "B2GP-PLYP-D3(BJ)": 7.82}, {"member": "Rh(PF3)4", "ωB97M-V": 6.82, "PBE0-D3(BJ)": 6.89, "r²SCAN-D4": 6.94, "B2GP-PLYP-D3(BJ)": 6.95}, {"member": "Ir(PF3)4", "ωB97M-V": 6.97, "PBE0-D3(BJ)": 7.03, "r²SCAN-D4": 7.06, "B2GP-PLYP-D3(BJ)": 6.99}, {"member": "Ni(PF3)4", "note": "The double hybrid lies 1.51 eV outside the other functionals' range for this value. Either side may be wrong, as where one determinant describes a species badly.", "ωB97M-V": 8.3, "PBE0-D3(BJ)": 8.28, "r²SCAN-D4": 8.72, "B2GP-PLYP-D3(BJ)": 10.23}, {"member": "Pt(PF3)4", "ωB97M-V": 8.6, "PBE0-D3(BJ)": 8.49, "r²SCAN-D4": 8.43, "B2GP-PLYP-D3(BJ)": 8.67}], "agreement": {"margin": 0.05, "all methods": {"on_each_member's_sign": {"agree": 7, "disagree": 0}, "on_each_pair's_order": {"agree": 18, "disagree": 1, "too_close_to_tell": 2}}, "PBE0-D3(BJ) against ωB97M-V": {"on_each_member's_sign": {"agree": 7, "disagree": 0}, "on_each_pair's_order": {"agree": 20, "disagree": 0, "too_close_to_tell": 1}, "mean_difference": 0.0443, "mean_absolute_difference_as_percent_of_the_mean_size": 1.1, "mean_absolute_difference_in_changes_between_members_as_percent_of_their_mean_size": 12.4}, "r²SCAN-D4 against ωB97M-V": {"on_each_member's_sign": {"agree": 7, "disagree": 0}, "on_each_pair's_order": {"agree": 19, "disagree": 1, "too_close_to_tell": 1}, "mean_difference": 0.121, "mean_absolute_difference_as_percent_of_the_mean_size": 2.2, "mean_absolute_difference_in_changes_between_members_as_percent_of_their_mean_size": 21.9}, "B2GP-PLYP-D3(BJ) against ωB97M-V": {"on_each_member's_sign": {"agree": 7, "disagree": 0}, "on_each_pair's_order": {"agree": 18, "disagree": 1, "too_close_to_tell": 2}, "mean_difference": 0.471, "mean_absolute_difference_as_percent_of_the_mean_size": 6.1, "mean_absolute_difference_in_changes_between_members_as_percent_of_their_mean_size": 77.3}}}, {"quantity": "the adiabatic electron affinity, in eV", "methods_and_checks": ["Single points in PySCF, in a triple-zeta basis with diffuse functions (quadruple zeta for CCSD(T)), on ωB97X-D3(BJ) structures, with a shared spin–orbit shift and, unless the value is vertical, zero-point energy. A member may never have been made. Each ion has the lowest form that any start reached. Other isomers weren't searched for, and may lie lower. The check that follows covers only the members that are marked as within it. On 36 measured adiabatic electron affinities of transition metals' compounds (mostly oxides and carbonyls, with only two halides), ωB97M-V is off by a mean of 0.20 eV (9.8%), which passes the limit of 12% that was set beforehand, as do its trends."], "members": [{"member": "Mo(PF3)4", "ωB97M-V": 2.24, "PBE0-D3(BJ)": 2.32, "r²SCAN-D4": 2.37, "B2GP-PLYP-D3(BJ)": 2.36}, {"member": "W(PF3)4", "ωB97M-V": 2.55, "PBE0-D3(BJ)": 2.61, "r²SCAN-D4": 2.65, "B2GP-PLYP-D3(BJ)": 2.62}, {"member": "Ru(PF3)4", "ωB97M-V": 2.9, "PBE0-D3(BJ)": 2.92, "r²SCAN-D4": 2.96, "B2GP-PLYP-D3(BJ)": 3.0}, {"member": "Rh(PF3)4", "ωB97M-V": 3.88, "PBE0-D3(BJ)": 3.78, "r²SCAN-D4": 3.8, "B2GP-PLYP-D3(BJ)": 4.14}, {"member": "Ir(PF3)4", "ωB97M-V": 4.0, "PBE0-D3(BJ)": 3.9, "r²SCAN-D4": 3.88, "B2GP-PLYP-D3(BJ)": 4.09}, {"member": "Ni(PF3)4", "ωB97M-V": 0.58, "PBE0-D3(BJ)": 0.71, "r²SCAN-D4": 0.82, "B2GP-PLYP-D3(BJ)": 0.55}, {"member": "Pt(PF3)4", "ωB97M-V": 0.59, "PBE0-D3(BJ)": 0.75, "r²SCAN-D4": 0.86, "B2GP-PLYP-D3(BJ)": 0.63}], "agreement": {"margin": 0.05, "all methods": {"on_each_member's_sign": {"agree": 7, "disagree": 0}, "on_each_pair's_order": {"agree": 19, "disagree": 0, "too_close_to_tell": 2}}, "PBE0-D3(BJ) against ωB97M-V": {"on_each_member's_sign": {"agree": 7, "disagree": 0}, "on_each_pair's_order": {"agree": 20, "disagree": 0, "too_close_to_tell": 1}, "mean_difference": 0.0357, "mean_absolute_difference_as_percent_of_the_mean_size": 3.9, "mean_absolute_difference_in_changes_between_members_as_percent_of_their_mean_size": 7.4}, "r²SCAN-D4 against ωB97M-V": {"on_each_member's_sign": {"agree": 7, "disagree": 0}, "on_each_pair's_order": {"agree": 20, "disagree": 0, "too_close_to_tell": 1}, "mean_difference": 0.0857, "mean_absolute_difference_as_percent_of_the_mean_size": 6.0, "mean_absolute_difference_in_changes_between_members_as_percent_of_their_mean_size": 10.7}, "B2GP-PLYP-D3(BJ) against ωB97M-V": {"on_each_member's_sign": {"agree": 7, "disagree": 0}, "on_each_pair's_order": {"agree": 19, "disagree": 0, "too_close_to_tell": 2}, "mean_difference": 0.0929, "mean_absolute_difference_as_percent_of_the_mean_size": 4.2, "mean_absolute_difference_in_changes_between_members_as_percent_of_their_mean_size": 6.1}}}, {"quantity": "the peak of the total cross section for ionisation by electrons, in Å²", "methods_and_checks": ["The binary-encounter-Bethe (BEB) model, on PySCF's Hartree–Fock orbitals with its threshold moved to DFT's ionisation energy, or on G₀W₀'s levels from ωB97X-D3(BJ). Both have core potentials beyond Ne. On 1 measured peak cross section of a transition metal's compound, BEB on Hartree–Fock's levels is off by 0.30 Å² (2.0%), but that is too few to judge."], "members": [{"member": "Mo(PF3)4", "BEB on Hartree–Fock's levels": 24.5, "BEB on G₀W₀'s levels": 29.5}, {"member": "W(PF3)4", "BEB on Hartree–Fock's levels": 24.7, "BEB on G₀W₀'s levels": 29.7}, {"member": "Ru(PF3)4", "BEB on Hartree–Fock's levels": 23.9, "BEB on G₀W₀'s levels": 29.3}, {"member": "Rh(PF3)4", "BEB on Hartree–Fock's levels": 23.6, "BEB on G₀W₀'s levels": 29.1}, {"member": "Ir(PF3)4", "BEB on Hartree–Fock's levels": 23.8, "BEB on G₀W₀'s levels": 29.3}, {"member": "Ni(PF3)4", "BEB on Hartree–Fock's levels": 22.1, "BEB on G₀W₀'s levels": 26.9}, {"member": "Pt(PF3)4", "BEB on Hartree–Fock's levels": 24.3, "BEB on G₀W₀'s levels": 29.2}], "agreement": {"BEB on G₀W₀'s levels against BEB on Hartree–Fock's levels": {"on_each_member's_sign": {"agree": 7, "disagree": 0}, "on_each_pair's_order": {"agree": 18, "disagree": 2, "too_close_to_tell": 1}, "mean_difference": 5.16, "mean_absolute_difference_as_percent_of_the_mean_size": 21.6, "mean_absolute_difference_in_changes_between_members_as_percent_of_their_mean_size": 36.6}}}, {"quantity": "the mean static electronic polarisability, in Å³", "methods_and_checks": ["ωB97M-V without its VV10 term, in PySCF, with all electrons in x2c-TZVPPall and diffuse functions. The polarisability is the electronic part alone, from the dipole in small static fields. The check that follows covers only the members that are marked as within it. On 16 measured polarisabilities (of hydrides, halides, three metallocenes and OsO4), ωB97M-V is off by a mean of 0.31 Å³ (3.6%), which passes the limit of 6% that was set beforehand, as do its trends."], "members": [{"member": "Mo(PF3)4", "ωB97M-V": 20.5}, {"member": "W(PF3)4", "ωB97M-V": 21.0}, {"member": "Ru(PF3)4", "ωB97M-V": 19.7}, {"member": "Rh(PF3)4", "ωB97M-V": 19.9}, {"member": "Ir(PF3)4", "ωB97M-V": 20.0}, {"member": "Ni(PF3)4", "ωB97M-V": 18.1}, {"member": "Pt(PF3)4", "ωB97M-V": 19.6}]}]}